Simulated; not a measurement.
{"formula": "Sr3CaHf4O12", "space_group": "Pm", "property": "point defect", "of": {"defect": "Ca on Sr's site", "site": ["Sr", "1a", 0.4846, 0, 0.507]}, "method": {"name": "DD-RSH-CAM supercell at one k-point, with the atoms held where r²SCAN left them after a search in PBEsol, and corrected for its size", "program": "VASP 6.6.1, with our DFT code for the band gap and the permittivities, and pydefect 0.10.1 for the correction"}, "notes": ["An electron that might trap itself beside it wasn't sought. This Ca has no valence electron left to give once the defect's charge is 0, so at +2 the further holes are on the host's atoms. Only the nearest neighbours are listed, so longer bonds may be left out.", "The remaining notes are on the crystal's structure and ground state.", "The gap in r²SCAN is typically 20 to 30% too narrow, by our tests."], "caution": "Some of these results are doubtful; see the notes after them.", "values": {"host_band_gap_eV": 7.3, "stable_charges": null, "transition_levels": [{"charges": "+2/0", "above_valence_band_eV": null, "below_conduction_band_eV": null}]}, "structure": {"cell": {"a": 5.718, "b": 8.121, "c": 5.782, "beta": 90.16}, "sites": [["Sr", "1a", 0, 0, 0], ["Sr", "1a", 0.4846, 0, 0.507], ["Sr", "1b", 0.4981, 0.5, 0.4436], ["Ca", "1b", 0.9856, 0.5, 0.9306], ["Hf", "2c", 0.4928, 0.2525, 0.9738], ["Hf", "2c", 0.9938, 0.2519, 0.4712], ["O", "1a", 0.5635, 0, 0.9655], ["O", "1a", 0.9202, 0, 0.4485], ["O", "1b", 0.0655, 0.5, 0.5124], ["O", "1b", 0.3994, 0.5, 0.9856], ["O", "2c", 0.2092, 0.2093, 0.757], ["O", "2c", 0.2846, 0.2158, 0.2631], ["O", "2c", 0.7085, 0.2872, 0.6882], ["O", "2c", 0.7877, 0.3009, 0.1794]], "relaxed_in": "r²SCAN", "starting_structure": "a calculated one from the Materials Project"}, "ground_state": {"method": "r²SCAN", "program": "our DFT code", "energy_above_hull_meV_per_atom": 8, "magnetic_order": "none"}, "notes_on_the_results": {"notes": ["Charges from +2 to −2 were calculated, in a supercell of 80 atoms whose images lie 11.4 Å apart. There, at one mean-value k-point, away from Γ, VASP relaxed 19 defect structures with PBEsol, and then, with r²SCAN, the best at each charge that the defect held. A relaxation stops, often at its first step in the second functional, once it is predicted to gain under 4 meV more in the first or 8 meV in the second, and that gain is counted. One that runs out of steps may have up to 50 meV left. The size correction (after Kumagai and Oba) uses a static permittivity of 26 to 33 by axis. Of three sites it is on the one that is lowest at a charge of 0, by 0.02 and 0.02 eV in PBEsol. Its other charges were started only there, and on another site its levels may differ.", "VASP then ran DD-RSH-CAM on three of the defect's structures and on the perfect cell, with the atoms held. Those are the states that were stable in r²SCAN or might become so, and the hybrid hasn't tested any other charge. The valence-band top is the perfect cell's highest level, moved by r²SCAN's step from its k-point to the true top, and the gap of 7.3 eV is DD-RSH-CAM's by our DFT code. These values leave out spin–orbit coupling, which narrows the ground state's gap by 0.09 eV. DD-RSH-CAM's share of exact exchange falls from 100% at short range to 24% at long range, which is the inverse of the crystal's electronic permittivity, and is half way between at 0.3 Å. Where a band edge is made of d levels whose shell isn't full, DD-RSH-CAM's gap can be far too wide: by 1 to 3 eV in the monoxides from MnO to NiO (Liu et al., 2020, J. Phys.: Condens. Matter 32, 015502). In our tests it is 0.7 eV too wide in TiO₂, whose shell is empty, and in LiCoO₂, whose cobalt has no moment, it is 6.5 eV where HSE06 gives 4.2.", "The study in r²SCAN has these doubts. A hole traps itself beside it by 0.63 eV, and in the perfect crystal by 0.63 eV, so the defect hardly binds it, and the energy and levels at a charge of +1 aren't counted. Whether a charge more positive than 0 is stable isn't known, since that turns on an energy that this method can't give. The hybrid ran only on its structures, so a level beside a charge of +1 isn't settled here either.", "As the Fermi level rises through the gap, the defect's charge seems to go from +2 to 0. (+2/0) isn't settled, and came out 1.50 eV above the valence-band top and 5.80 eV below the conduction-band bottom. It takes more than one electron at once, but there the charge +1 lies 0.10 eV higher, so near that a negative U isn't shown. No negative state was found to be stable in the gap.", "Counting from the valence-band top, the study from r²SCAN's energies, in HSE06's gap of 5.9 eV, has (+2/+1) unsettled at 0.24 eV; (+1/0) at 0.63 eV. That puts (+1/0) 5.28 eV below HSE06's conduction-band bottom. That study's energy at a charge of +1 isn't plain r²SCAN's, whose self-interaction tends to spread a carrier. The trapped hole's energy is taken from its orbital, as calculated in the same structure without that carrier. Not all of that study's levels are settled.", "At a charge of 0, it has 8 O at 2.45 to 2.87 Å, where Sr had 8 O at 2.51 to 2.86 Å. At a charge of +2, it has 8 O at 2.31 to 2.81 Å, where Sr had 8 O at 2.51 to 2.86 Å (of which 1 O is now 3.10 Å away), and lies 0.4 Å off the site, and one O atom has moved 1.1 Å off its site, and two O have formed a bond of 1.53 Å.", "At a charge of +2, DD-RSH-CAM leaves a force of 1.3 eV/Å, net of any in the perfect cell, on an atom, so that state might gain up to some tenths of an eV by relaxing. With self-interaction taken out, the study in r²SCAN traps a hole 0.63 eV from the valence-band top, at a charge of +1. Methods can differ by half an eV or more on such a carrier, even on one structure."], "on_the_method": {"known_error": "This sort of defect wasn't checked systematically, but donors' levels deeper than 0.1 eV were 0.4 eV from measured ones on average, and anion vacancies' 0.2 eV."}}, "run_times": {"this_property": ["Our DFT code, r²SCAN DFPT permittivity and Born charges with their ground state (20 atoms, 36 k-points, further k-points of its own for the field's response): 27 s on 16 vCPUs (AMD EPYC).", "Our DFT code, RPA@r²SCAN dielectric matrix at one q-point with its ground state (20 atoms, 2 k-points, 1,120 empty bands, 150 eV screening cutoff): 31 s on 16 vCPUs (Intel Xeon).", "Our DFT code, DD-RSH-CAM single point (20 atoms, 24 k-points): 1.7 min on 16 vCPUs (Intel Xeon 6975P-C).", "Our DFT code, DD-RSH-CAM's screened stand-in single point with band energies (20 atoms, 24 k-points, bands at 1 k-point): 1.8 min on 16 vCPUs (Intel Xeon).", "Our DFT code, r²SCAN single point (20 atoms, 36 k-points): 29 s on 4 vCPUs (Intel Xeon).", "Our DFT code, HSE06 single point with band energies (20 atoms, 24 k-points, bands at 1 k-point): 89 s on 16 vCPUs (Intel Xeon).", "Our DFT code, r²SCAN single point with band energies (20 atoms, 64 k-points, bands at 4 k-points): 43 s on 4 vCPUs (Intel Xeon).", "Our DFT code, r²SCAN DFPT Γ-point phonons, permittivity and Born charges with their ground state (20 atoms, 36 k-points, further k-points of its own for the field's response): 1.8 min on 16 vCPUs (Intel Xeon).", "pydefect, finite-size charge corrections, 25 runs: 1 to 3 s each on 4 vCPUs, summing to 50 s.", "Its runs, timed or not, include those on the perfect crystal, and the semilocal search for the defect's structures."]}}